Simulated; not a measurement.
{"formula": "ErICl2", "space_group": "C2/m", "property": "effective masses", "method": {"name": "r²SCAN+rVV10 without spin–orbit coupling or phonons, as the bare bands' conductivity masses, averaged over each edge's carriers at 300 K", "program": "Our DFT code and BoltzTraP2 26.3.1"}, "notes": ["The layers lie in the ab plane.", "A carrier's mass is the harmonic mean over directions.", "The distance to the next band is the least at one k-point, among the states within 0.1 eV of the edge.", "Spin–orbit coupling on its heavy atoms can change the masses markedly.", "Real 4f levels, which are left out, can lie within the gap, and then take the place of a band edge.", "Coordinates of k are in the reciprocal axes of the conventional cell.", "The remaining notes are on the crystal's structure and ground state.", "Er is calculated as trivalent, with its 4f electrons held in the core, so their moment and levels are left out. Its PAW file is pslibrary's, regenerated with an added f projector that was set by agreement with VASP.", "The gap in r²SCAN+rVV10 is usually too narrow, but the 4f levels that are left out, above all Pr's and Tb's, can really lie inside a wide gap, and make the real one narrower still.", "With spin–orbit coupling a gap in r²SCAN+rVV10 is usually too narrow, so it needn't be nearer the real one than the gap without.", "The ground state's values with spin–orbit coupling are our DFT code's without it, plus the changes that VASP finds in r²SCAN, since our DFT code can't add it with our PAW files that hold 4f electrons in the core."], "caution": "Some of these results are doubtful; see the notes after them.", "structure": {"cell": {"a": 6.65, "b": 12.701, "c": 6.438, "beta": 101.2}, "sites": [["Er", "4g", 0, 0.169, 0], ["I", "4i", 0.2222, 0, 0.277], ["Cl", "8j", 0.222, 0.3114, 0.2324]], "relaxed_in": "r²SCAN+rVV10", "starting_structure": "a calculated one, made by putting other elements into a structure from the Materials Project or the Crystallography Open Database and relaxing it with the learned potential PET-OMat"}, "values": {"electron_mass_mₑ": 0.9, "electron_masses_by_direction_mₑ": {"along [101]": 0.68, "along b": 0.72, "at 3° from [10−1]": 2.2}, "electron_mass_within_layers_mₑ": 0.87, "electron_density_of_states_mass_mₑ": 0.97, "effective_density_of_conduction_states_at_300_K_per_cm3": 2.4e+19, "conduction_bottom_at": "zone-boundary point k = (0, 1, 0)", "distance_to_the_next_conduction_band_eV": 0.38, "hole_mass_mₑ": 6.9, "hole_masses_by_direction_mₑ": {"normal to the ab plane": 3.2, "along a": 13, "along b": 21}, "hole_mass_within_layers_mₑ": 16, "hole_density_of_states_mass_mₑ": 11, "effective_density_of_valence_states_at_300_K_per_cm3": 9.7e+20, "valence_top_at": "near k = (0.21, 0.94, −0.52)", "distance_to_the_next_valence_band_eV": 0.03}, "ground_state": {"method": "r²SCAN+rVV10", "program": "our DFT code", "energy_above_hull_meV_per_atom": 11, "magnetic_order_without_4f_moments": "none"}, "notes_on_the_results": {"notes": ["HSE06 puts the valence top at Γ, so the holes' masses may differ from these.", "The remaining notes are on the crystal's structure and ground state.", "The ground state's band edges weren't searched for again with spin–orbit coupling, so its gap with that may be too wide."], "on_the_method": {"known_error": "We have no test on bands as narrow as its holes', whose masses depend strongly on the functional, and whose real carriers often hop as small polarons."}}, "run_times": {"this_property": ["Our DFT code, r²SCAN+rVV10 single point with band energies, 5 runs (8 atoms, 36 k-points): from 8 s (bands at 64 k-points) to 20 s (bands at 320 k-points) on 16 vCPUs (Intel Xeon), summing to 62 s.", "Our DFT code, r²SCAN+rVV10 single point with band energies (8 atoms, 36 k-points, bands at 1 k-point): 10 s on 4 vCPUs (Intel Xeon).", "BoltzTraP2, band interpolation and Boltzmann transport (8 atoms, 6 bands, 568 irreducible k-points): 10 s on 4 vCPUs (AMD EPYC).", "Together these used 18 vCPU-minutes."]}}